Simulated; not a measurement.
{"formula": "V2Co9Zn", "space_group": "P4/mmm", "property": "Bader charges", "method": {"name": "r²SCAN, with Bader's analysis of the density", "program": "our DFT code", "known_error": "In our tests on over 100 crystals, our DFT code's and VASP's mean charges of an element differed by 0.01 e in the median, and by about 0.3 e at most, in perchlorates, where our DFT code's match a calculation with all the electrons."}, "notes": ["Sites are numbered by element in the order of the structure's list, and are given only where an element's atoms differ by 0.05 e or more.", "A Bader charge is not an oxidation state: in a salt it's usually smaller, and in an alloy it also counts how the atoms share the space.", "Our own script averages the atoms' charges, and gives any maximum of the density on a bond between two like atoms of a non-metal or metalloid to those atoms.", "Electrons between the atoms, as in an electride, count as an atom's unless the density has a maximum there.", "The remaining notes are on the crystal's structure and ground state.", "r²SCAN puts the magnetic metals Cr, Fe and Co too low in energy beside many of their compounds, so one that has been made can seem unstable, most of all where that element is among its competing phases.", "r²SCAN can give a metal moments that are too large, or that the real one lacks, and can choose the wrong order."], "values": {"mean_charges_e": {"V": 1.08, "Co": -0.25, "Zn": 0.11}, "charges_of_unlike_sites_e": {"Co1": 0.01, "Co2": -0.39, "Co3": -0.3, "Co4": -0.22}, "mean_basin_volumes_Å3": {"V": 9.1, "Co": 11.5, "Zn": 10.8}}, "structure": {"cell": {"a": 3.594, "c": 10.26}, "sites": [["V", "2g", 0, 0, 0.3332], ["Co", "1c", 0.5, 0.5, 0], ["Co", "2e", 0, 0.5, 0.5], ["Co", "2h", 0.5, 0.5, 0.3328], ["Co", "4i", 0, 0.5, 0.1682], ["Zn", "1a", 0, 0, 0]], "relaxed_in": "r²SCAN", "starting_structure": "a calculated one from the Alexandria database"}, "ground_state": {"method": "r²SCAN", "program": "our DFT code", "energy_above_hull_meV_per_atom": 80, "magnetic_order": "ferrimagnetic"}, "run_times": {"this_property": ["Our DFT code, r²SCAN single point with Bader charges (12 atoms, 726 k-points, spin-polarised): 71 s on 16 vCPUs (Intel Xeon)."]}}